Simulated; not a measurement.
{"material": "Fm-3m PbS(100) on P2₁/c XeF₃(11-1)", "family": "junctions of semiconductors and insulators", "design": {"substrate": "XeF3", "film": "PbS", "fit": 1}, "method": "One abrupt interface between two stoichiometric slabs in vacuum, at 0 K, with the film strained to the substrate. Indices are on the axes of each space group's standard setting. Each crystal was relaxed beforehand in r²SCAN+rVV10 in VASP. The learned potential PET-MAD ranked its faces and endings, and with D3 chose the arrangement, and but for magnetic metals and some other magnets set the film's thinning and inner displacements and each slab's far face, which DFT holds as they are. r²SCAN+rVV10 in our DFT code (PAW, 480 eV, dipole correction) relaxed up to 6 Å on each side of the interface, and the same atoms of each slab alone, for up to three pairs of endings. The values are those of the pair with the highest work of separation less the cost of its two cuts, which is the potential's less what the bare slabs gain in DFT. Band edges are those of the unstrained bulk crystals in HSE06, plus any spin–orbit shift, lined up by the atoms' potentials in each slab's middle, and followed to the interface along any field there. The spin–orbit shifts of PbS are HSE06's own, on that build. They're how far the whole zone's edges move, against the mean potential, when the coupling is turned on. The spin–orbit shifts of XeF₃ are from r²SCAN in VASP.", "check_against_measurements": {"summary": "The valence offsets were compared with published measurements on 103 pairs, whatever face was measured, and the conduction offsets on 40, many of them derived from measured gaps. They were 0.91 and 0.93 eV off (root mean square). Half of the valence offsets were within 0.38 eV, but 19 missed by over 1 eV, and the worst by 3.9 eV. Sorted afterwards, those with a face that is said to be made neutral by a partly filled plane, or with a warning of a field, did no better than predicting no change, and those with a gap of over 6 eV were about 1.2 eV off. The work and the dipole are unchecked. About a fifth of the library was added after this comparison: most of its magnets, ordered alloys and semimetals, every crystal of over 24 atoms, and those with Pr, Nd or a noble gas.", "properties": {"valence offset": {"bar": "missed, with a mean error in a change of 0.92 eV, against a bar of 0.35 and 1.76 for predicting no change", "least_change_taken_as_resolved": "0.95 eV"}, "conduction offset": {"bar": "missed, with a mean error in a change of 0.70 eV, against a bar of 0.35 and 1.42 for predicting no change", "least_change_taken_as_resolved": "0.95 eV"}}}, "known_limit": "Our DFT code often warns that a k-mesh, which is shifted off Γ, lacks the crystal's symmetry. For 107 bulk crystals with that warning, the HSE06 gaps were within 0.1 eV of VASP's. Its effect on the slabs is untested.", "warnings": ["Nothing tests how far the two crystals would react in time, or whether this interface could be grown. Other faces, endings or oxygen contents can give very different values."], "caution": "Some of these results are doubtful; see the notes after them.", "substrate": {"formula": "XeF3", "space_group": "P2_1/c", "lattice_lengths_A": [6.26, 7.213, 6.157], "face": "(11-1)", "cells_in_the_ending": 1, "outer_planes_before_relaxing": "F₂, F₄ at 0.8 Å, Xe₄ at 1.6 Å, F₄ at 2.4 Å", "on_the_relaxed_bare_face": "each element's outermost atom lies at a depth of 0.0 Å for F and 1.6 Å for Xe", "hse06_gap_eV": 4.21, "r2scan_rvv10_gap_without_spin_orbit_coupling_eV": 3.42, "spin_orbit_coupling_included": true, "bare_ionisation_energy_eV": 9.08, "bare_electron_affinity_eV": 4.87}, "film": {"formula": "PbS", "space_group": "Fm-3m", "lattice_lengths_A": [5.944, 5.944, 5.944], "face": "(100)", "cells_in_the_ending": 1, "outer_planes_before_relaxing": "PbS, PbS at 3.0 Å", "on_the_relaxed_bare_face": "each element's outermost atom lies at a depth of 0.0 Å for Pb and 0.0 Å for S", "note": "The lattice lengths are the unstrained crystal's, and the bare levels the strained film's.", "hse06_gap_eV": 0.3, "r2scan_rvv10_gap_without_spin_orbit_coupling_eV": 0.59, "spin_orbit_coupling_included": true, "bare_ionisation_energy_eV": 4.48, "bare_electron_affinity_eV": 4.18}, "fit": "4 cells of PbS(100) on 1 of XeF₃(11-1), with [01-1] along [101], in 73.0 Å² and 144 atoms; the film is strained by +2.4% and +0.9% in the plane and −0.3% along its normal", "values": {"valence_offset_eV": 3.54, "conduction_offset_eV": -0.37, "work_of_separation_J_per_m2": 1.36, "shortest_distance_across_A": 2.23, "interface_dipole_eV": -1.06, "alignment": "straddling (type I), with the lower conduction edge in PbS and the higher valence edge in PbS"}, "standard_errors": {}, "definitions": {"valence_offset_eV": "The film's valence edge less the substrate's.", "conduction_offset_eV": "The film's conduction edge less the substrate's.", "work_of_separation_J_per_m2": "The energy to part the interface into two relaxed slabs, with the film still strained.", "shortest_distance_across_A": "The shortest distance between an atom of the substrate and one of the film.", "interface_dipole_eV": "How far joining raises the film's levels against the substrate's, from where a common vacuum level puts them."}, "search": ["the learned potential PET-MAD, with D3's dispersion, relaxed 32 placings, and has a work of separation of 1.60 J/m² for this one", "XeF₃ ends, before relaxing and in one cell of its face, in F₂, F₄ at 0.8 Å, Xe₄ at 1.6 Å, F₄ at 2.4 Å", "PbS ends, before relaxing and in one cell of its face, in PbS, PbS at 3.0 Å"], "other_endings": [], "bonding": "shortest distance across 2.23 Å (Pb–F, the film's atom first); contacts within 1.17 times their covalent radii and 0.7 Å of both atoms' shortest: Pb–F 6.8 per nm² at 2.23–2.30 Å", "structure": {"cell_A": [[8.599, 0.0, 0.0], [-4.224, 8.49, 0.0], [0.0, 0.0, 56.0]], "symbols": "F F F F F F Xe Xe Xe Xe F F F F F F F F F F F F Xe Xe Xe Xe F F F F F F F F F F F F Xe Xe Xe Xe F F F F F F F F F F F F Xe Xe Xe Xe F F F F F F F F F F F F Xe Xe Xe Xe F F F F F F Pb S Pb S Pb S Pb S Pb S Pb S Pb S Pb S Pb S Pb S Pb S Pb S Pb S Pb S Pb S Pb S Pb S Pb S Pb S Pb S Pb S Pb S Pb S Pb S Pb S Pb S Pb S Pb S Pb S Pb S Pb S Pb S", "substrate_atoms": 80, "positions_from_the_learned_potential_A": [[3.62, 5.15, 6.85], [3.43, 0.89, 6.98], [5.8, 2.2, 7.64], [1.17, 6.41, 7.67], [-0.32, 3.97, 7.85], [3.19, 8.12, 7.94], [4.62, 0.91, 8.55], [2.49, 5.15, 8.46], [0.32, 0.87, 8.51], [-1.78, 5.14, 8.62], [1.82, 2.1, 9.08], [5.34, 6.3, 9.37], [3.79, 3.9, 9.29], [-0.79, 8.08, 9.43], [5.87, 0.89, 10.09], [1.38, 5.13, 10.1], [-0.78, 2.97, 10.85], [3.25, 7.24, 10.92], [-2.92, 8.44, 11.58], [5.33, 4.1, 11.63], [3.8, 1.7, 11.62], [-1.23, 5.86, 11.75], [4.52, 7.09, 12.43], [6.64, 2.84, 12.43], [0.22, 7.09, 12.43], [2.34, 2.84, 12.43], [1.69, 8.3, 13.11], [0.87, 3.99, 13.22], [-0.66, 1.6, 13.24], [3.35, 5.74, 13.27], [-2.77, 6.92, 13.9], [5.46, 2.69, 14.01], [3.43, 0.63, 14.66], [-1.16, 4.9, 14.76], [1.32, 6.07, 15.4], [0.96, 1.72, 15.43], [3.8, 7.82, 15.45], [2.98, 3.51, 15.56], [0.15, 4.73, 16.23], [2.26, 0.48, 16.23], [4.45, 4.73, 16.23], [6.56, 0.48, 16.23], [-2.68, 5.94, 16.91], [5.09, 1.63, 17.02], [-0.66, 7.73, 17.04], [-1.02, 3.38, 17.07], [1.46, 4.55, 17.7], [1.09, 0.33, 17.81], [3.43, 6.76, 18.46], [3.07, 2.53, 18.57], [5.55, 3.71, 19.2], [0.96, 7.85, 19.23], [-0.57, 5.46, 19.25], [7.21, 1.15, 19.36], [4.37, 2.36, 20.04], [2.26, 6.61, 20.04], [0.07, 2.36, 20.04], [-2.04, 6.61, 20.04], [1.53, 3.62, 20.71], [-3.53, 7.78, 20.75], [3.58, 5.36, 20.86], [3.19, 1.01, 20.9], [5.68, 2.11, 21.53], [1.1, 6.51, 21.67], [0.35, 3.49, 23.58], [3.41, 7.75, 23.46], [2.36, 1.53, 23.92], [-2.83, 5.9, 22.97], [4.12, 3.49, 23.07], [-0.64, 7.41, 25.19], [0.7, 0.39, 23.73], [-1.24, 4.68, 23.25], [5.02, 0.41, 24.73], [3.21, 4.65, 24.38], [6.33, 1.89, 24.4], [2.3, 5.88, 25.86], [-1.04, 4.51, 26.19], [7.62, 0.36, 26.34], [1.64, 2.43, 26.59], [5.17, 6.66, 26.29], [1.05, 4.65, 49.15], [-1.11, 2.53, 49.13], [-1.11, 2.53, 46.37], [1.06, 4.65, 46.4], [1.05, 4.66, 43.26], [-1.11, 2.53, 43.26], [-1.11, 2.53, 40.29], [1.05, 4.66, 40.29], [1.05, 4.66, 37.33], [-1.11, 2.53, 37.33], [-1.11, 2.53, 34.37], [1.05, 4.66, 34.37], [0.89, 4.57, 31.34], [-1.04, 2.53, 31.53], [-0.56, 2.46, 27.33], [1.18, 4.54, 28.76], [5.35, 4.65, 49.15], [3.19, 2.53, 49.13], [3.19, 2.53, 46.37], [5.36, 4.65, 46.4], [5.35, 4.66, 43.26], [3.18, 2.53, 43.26], [3.18, 2.53, 40.29], [5.35, 4.66, 40.29], [5.35, 4.66, 37.33], [3.18, 2.53, 37.33], [3.18, 2.53, 34.37], [5.35, 4.66, 34.37], [5.21, 4.69, 31.12], [3.14, 2.51, 31.49], [3.03, 2.5, 28.49], [5.03, 4.55, 28.51], [5.32, 0.4, 49.15], [-1.07, 6.78, 49.13], [-1.07, 6.78, 46.37], [5.32, 0.41, 46.4], [5.32, 0.41, 43.26], [-1.08, 6.78, 43.26], [-1.08, 6.78, 40.29], [5.32, 0.41, 40.29], [5.32, 0.41, 37.33], [-1.08, 6.78, 37.33], [-1.08, 6.78, 34.37], [5.32, 0.41, 34.37], [5.09, 0.33, 31.03], [-1.11, 6.74, 31.5], [-1.42, 6.38, 27.32], [4.87, 0.64, 28.41], [1.02, 0.4, 49.15], [3.23, 6.78, 49.13], [3.22, 6.78, 46.37], [1.02, 0.41, 46.4], [1.02, 0.41, 43.26], [3.22, 6.78, 43.26], [3.22, 6.78, 40.29], [1.02, 0.41, 40.29], [1.02, 0.41, 37.33], [3.22, 6.78, 37.33], [3.22, 6.78, 34.37], [1.02, 0.41, 34.37], [0.83, 0.38, 31.38], [3.26, 6.79, 31.5], [3.4, 7.03, 27.68], [1.1, 0.42, 28.8]], "relaxed_positions_A": [[3.62, 5.15, 6.85], [3.43, 0.89, 6.98], [5.8, 2.2, 7.64], [1.17, 6.41, 7.67], [-0.32, 3.97, 7.85], [3.19, 8.12, 7.94], [4.62, 0.91, 8.55], [2.49, 5.15, 8.46], [0.32, 0.87, 8.51], [-1.78, 5.14, 8.62], [1.82, 2.1, 9.08], [5.34, 6.3, 9.37], [3.79, 3.9, 9.29], [-0.79, 8.08, 9.43], [5.87, 0.89, 10.09], [1.38, 5.13, 10.1], [-0.78, 2.97, 10.85], [3.25, 7.24, 10.92], [-2.92, 8.44, 11.58], [5.33, 4.1, 11.63], [3.8, 1.7, 11.62], [-1.23, 5.86, 11.75], [4.52, 7.09, 12.43], [6.64, 2.84, 12.43], [0.22, 7.09, 12.43], [2.34, 2.84, 12.43], [1.69, 8.3, 13.11], [0.87, 3.99, 13.22], [-0.66, 1.6, 13.24], [3.35, 5.74, 13.27], [-2.77, 6.92, 13.9], [5.46, 2.69, 14.01], [3.43, 0.63, 14.66], [-1.16, 4.9, 14.76], [1.32, 6.07, 15.4], [0.96, 1.72, 15.43], [3.8, 7.82, 15.45], [2.98, 3.51, 15.56], [0.15, 4.73, 16.23], [2.26, 0.48, 16.23], [4.45, 4.73, 16.23], [6.56, 0.48, 16.23], [-2.68, 5.94, 16.91], [5.09, 1.63, 17.02], [-0.66, 7.73, 17.04], [-1.02, 3.38, 17.07], [1.46, 4.55, 17.7], [1.09, 0.33, 17.81], [3.43, 6.76, 18.46], [3.07, 2.53, 18.57], [5.55, 3.71, 19.2], [0.96, 7.85, 19.23], [-0.57, 5.46, 19.25], [7.21, 1.15, 19.36], [4.37, 2.36, 20.04], [2.26, 6.61, 20.04], [0.07, 2.36, 20.04], [-2.04, 6.61, 20.04], [1.5, 3.58, 20.76], [-3.53, 7.76, 20.72], [3.56, 5.37, 20.84], [3.2, 1.05, 20.9], [5.69, 2.11, 21.47], [1.09, 6.45, 21.61], [0.11, 3.43, 24.13], [3.32, 7.68, 23.29], [2.19, 1.5, 23.79], [-2.84, 5.85, 22.83], [4.11, 3.45, 23.05], [-0.8, 7.61, 25.32], [0.58, 0.33, 23.59], [-1.37, 4.65, 23.48], [4.92, 0.46, 24.77], [3.18, 4.65, 24.34], [6.33, 1.76, 24.27], [2.25, 5.88, 25.69], [-1.01, 4.7, 26.35], [7.51, 0.33, 26.29], [2.3, 2.34, 26.56], [5.18, 6.73, 26.32], [0.98, 4.6, 49.1], [-1.19, 2.48, 49.07], [-1.19, 2.48, 46.31], [0.98, 4.6, 46.35], [0.98, 4.6, 43.2], [-1.19, 2.48, 43.2], [-1.19, 2.48, 40.24], [0.98, 4.6, 40.24], [0.98, 4.6, 37.27], [-1.19, 2.48, 37.27], [-1.19, 2.48, 34.31], [0.98, 4.6, 34.31], [0.77, 4.57, 31.33], [-1.09, 2.43, 31.45], [-0.08, 2.52, 26.78], [1.24, 4.31, 28.64], [5.27, 4.6, 49.1], [3.11, 2.48, 49.07], [3.11, 2.48, 46.31], [5.28, 4.6, 46.35], [5.27, 4.6, 43.2], [3.11, 2.48, 43.2], [3.11, 2.48, 40.24], [5.27, 4.6, 40.24], [5.27, 4.6, 37.27], [3.11, 2.48, 37.27], [3.11, 2.48, 34.31], [5.27, 4.6, 34.31], [5.25, 4.66, 31.23], [3.11, 2.46, 31.42], [3.18, 2.65, 28.61], [5.02, 4.54, 28.54], [5.24, 0.35, 49.1], [-1.15, 6.73, 49.07], [-1.15, 6.73, 46.31], [5.24, 0.36, 46.35], [5.24, 0.36, 43.2], [-1.16, 6.73, 43.2], [-1.16, 6.73, 40.24], [5.24, 0.36, 40.24], [5.24, 0.36, 37.27], [-1.16, 6.73, 37.27], [-1.16, 6.73, 34.31], [5.24, 0.36, 34.31], [5.07, 0.35, 31.16], [-1.21, 6.74, 31.36], [-1.53, 6.53, 27.54], [4.7, 0.68, 28.42], [0.94, 0.35, 49.1], [3.15, 6.73, 49.07], [3.15, 6.73, 46.31], [0.94, 0.36, 46.35], [0.94, 0.36, 43.2], [3.14, 6.73, 43.2], [3.14, 6.73, 40.24], [0.94, 0.36, 40.24], [0.94, 0.36, 37.27], [3.14, 6.73, 37.27], [3.14, 6.73, 34.31], [0.94, 0.36, 34.31], [0.73, 0.29, 31.33], [3.26, 6.74, 31.41], [3.38, 7.1, 27.71], [0.94, 0.42, 28.75]], "largest_force_eV_per_A": 0.073}, "notes_on_the_results": {"warnings": ["The slab of PbS carries a field, by which its levels are put 0.16 eV higher at the interface than in its middle. The values are less sure for that.", "Spin–orbit coupling may close or invert PbS's gap, so its edges may be out by a few tenths of an eV.", "The joined cell has next to no gap in r²SCAN, so the offsets depend on how the states there are filled.", "The joined cell has rearranged, moving an atom of F in XeF₃ by 3.0 Å and an atom of Pb in PbS by 2.0 Å, and another search could end elsewhere.", "The crystals have begun to react or mix, and the values include that. These atoms have lost at least half of their shortest bonds to their own crystal, and are bonded to the other: 4 F of XeF₃ (from Xe to Pb).", "XeF₃ relaxed to a volume 11% under that of the measured structure from which it started.", "This crystal is an adduct of XeF₂ and XeF₄ molecules, and has no trivalent xenon.", "The comparison with measurements had no search of the whole zone, and took every spin–orbit shift from r²SCAN, so it doesn't test how the edges of PbS are found here."]}, "run_times": ["structure search with the learned potential PET-MAD and D3 (144 atoms): 499 s on 16 vCPUs (AMD EPYC).", "r²SCAN+rVV10 potentials and edges of a bulk crystal in our DFT code, 2 runs (2 to 16 atoms): 5 to 9 s each on 16 vCPUs (AMD EPYC).", "HSE06 band edges of a bulk crystal in our DFT code, 2 runs (2 to 16 atoms): 8 to 10 s each on 16 vCPUs (AMD EPYC).", "r²SCAN+rVV10 relaxation of a slab in our DFT code, 3 runs (64 to 144 atoms): 59 to 342 s each on 16 vCPUs (AMD EPYC, Intel Xeon).", "r²SCAN+rVV10 single point of a slab in our DFT code, 3 runs (64 to 144 atoms): 58 to 480 s each on 16 vCPUs (AMD EPYC, Intel Xeon).", "HSE06 band edges of XeF₃, at listed points and over the zone, in our DFT code (16 atoms): 18 s on 16 vCPUs (Intel Xeon).", "HSE06 band edges of PbS, at listed points and over the zone, in our DFT code (2 atoms): 9 s on 16 vCPUs (AMD EPYC).", "HSE06 band edges of PbS over the zone, without and with spin–orbit coupling, each started from r²SCAN, in our DFT code (2 atoms): 54 s on 16 vCPUs (Intel Xeon)."]}